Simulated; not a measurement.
{"series": "Added O atoms in amorphous InGaZnO₄", "what_changes": "its density, by the room that its melt was given", "about": "These values are gathered from the members' own records, and the series may have further members that aren't given here. A pair of members is compared in the methods that have both. The methods disagree on it if two put it in opposite orders, each by more than any stated margin, and it's otherwise too close to tell if one is within that margin. Signs are counted likewise. A percentage is null where the mean size is within the margin. Agreement between methods doesn't show that they're right.", "quantities": [{"quantity": "the mean over sites of the barrier of the lowest hop found at charge −2 (the spare oxide ion moves on), in eV", "methods_and_checks": ["Plane-wave PAW DFT in our DFT code, in periodic amorphous cells of about 72 metal atoms that a learned potential quenched and r²SCAN relaxed. r²SCAN found the structures, and the hybrids are single points there. DD-PBE0 has 1/ε∞ of exact exchange, and HISS is a double range-separated hybrid. Each site is an O that was chosen at random, apart from its cell's others. \"HSE06, relaxed\" is no single point, but has each structure converged again in HSE06. At each charge DFT relaxed starting structures about the site. Where a first round of those gave a form of the wanted sort, with an even number of electrons, a learned potential proposed more. The lowest form of that sort was taken, which needn't be the lowest in the cell. Where hops were searched, it then settled, step by step, into any lower minimum that it reaches with its charge kept, either over less than 0.2 eV or, if that minimum is no hop away, by a way no higher than its lowest hop. The film wasn't annealed about it. At −2 the added O is an oxide ion like the rest, and is taken to be the one that is left over when all O are matched to the perfect film's sites by the least movement. At 0 two O are bonded, as a peroxide. The first starts lay within about 3.5 Å of the chosen O, and were followed wherever they relaxed to. The charge −1, which has one hole within 4.2 Å of the added O, was searched from their forms. A single hole counts as trapped if two atoms have at least 0.45 of its spin in r²SCAN, by Hirshfeld's moments. r²SCAN tends to spread a hole, and to distort the film too little about it. It may find none where a hybrid would, and the hybrids' single points may bind one too weakly. That, or a missed form, would make the correlation energy U too low. So a hole was also relaxed in HSE06 directly, with the metals pushed back from one O near the defect, and the spin set there. It began from r²SCAN's lowest minimum, or from the form with no hole, and r²SCAN's starts may include its result. In \"HSE06, relaxed\", levels and comparisons between sites take the lower of the two forms, unless that hole went over 4.2 Å away. Where it's over 0.1 eV the lower, those comparisons leave out the other methods' values that involve this charge, as a film's means always do. They leave out those values in every method where HSE06's hole didn't stay at the defect, and r²SCAN's lies over 0.2 eV above one that spread or went elsewhere. A hop moves the defect by over 1.5 Å, or changes which anions are bonded to each other. It keeps its charge all the way, and in r²SCAN has a barrier back of at least 0.15 eV. Ways on which the charge leaves for a band weren't aimed at, and don't count. An oxide ion often moves by pushing on the next, so any O within 3 Å of it may make that move. But where the spare's own place moves no more than 1.5 Å, it's called a rearrangement, and isn't ranked among the ion's hops. A peroxide's paths were searched without spin, so a lower one on which its two holes part would be missed. A hop's barrier is r²SCAN's highest saddle over the start, with no zero-point energy or correction for images. Where it has several, those within 0.1 eV of that one were tested too, and some lower ones, as where its prefactor is large. So was every saddle at which a peroxide's bond is over 1.6 Å long, or shared with a third O, as the hybrids raise those. Its rate adds the waiting time over any of them that lengthens the wait by a quarter or more in some method. An untested one may still be the slowest. A rate is along that one way, and counts no time in any minimum but the start. A hop's end may fall further. A single hop may be undone, so these aren't the activation energies of diffusion. A hop is a site's lowest of its sort in r²SCAN, even where the defect would sooner ionise. A site has no value where none of that sort was converged, and may have none where its search suggests a lower one, so those that have one needn't be typical. Nor has it one in a method in which the hop is shallow, with a filled level at its start or a counted saddle over the conduction edge or within 0.3 eV of it. Of a site's hops that end with the same sort of bonds among anions, only the lowest counts, and none does where a lower way was left unjoined. Two sites that lead to one form and hop count once. The methods share their sites, so they can agree on a difference that is only the sites' scatter. At 14 sites of seven such defects in two compositions, r²SCAN's search was repeated with about twice the starts and paths. Two, of F and Cl in an O's place, found lower starts and hadn't ended. Of the others' 14 lowest barriers, eight stayed within 0.05 eV, and six fell, by 3 to 23%, so a lower hop is often missed. Converged again in cells four times as large, in r²SCAN at the lower cutoff, 13 barriers moved by 0.06 eV (root mean square; 4% of their mean), and one of them by about 20%. Another, which moves 26 atoms, didn't converge there. At the same structures, 94 r²SCAN barriers, none of them O₂'s, differed in VASP by 0.05 eV (root mean square; 4% of their mean), and the oxide ion's by 9%. Against the RPA at the same structures, 131 barriers of F, Cl, N₂ and the oxide ion differed by 8% in r²SCAN, 4% in HSE06, 5% in DD-PBE0 and 14% in HISS (root mean squares, over their mean of 1.3 eV). But 31 of a peroxide were on average 5% under the RPA's in r²SCAN, and 28% over it in HSE06, 33% in DD-PBE0 and 55% in HISS. These defects' prefactors weren't tested, and nor was the harmonic approximation. We know of no measured barrier or rate that is surely this defect's, so these values are unchecked."], "members": [{"member": "5.84 g/cm³, cooled at 10 K/ps", "note": "Over 25 of 32 sites, with a standard error of about 0.06. At 4 of them, in some method and with electrons at the conduction edge, the defect may sooner change its charge.", "r²SCAN": 0.83, "HSE06": 0.87, "DD-PBE0": 0.89, "HISS": 0.96, "HSE06, relaxed": 0.87}, {"member": "5.53 g/cm³, cooled at 10 K/ps", "note": "Over 15 of 16 sites, with a standard error of about 0.09. At 5 of them, in some method and with electrons at the conduction edge, the defect may sooner change its charge.", "r²SCAN": 1.03, "HSE06": 1.05, "DD-PBE0": 1.07, "HISS": 1.12, "HSE06, relaxed": 1.06}, {"member": "5.24 g/cm³, cooled at 10 K/ps", "note": "Over 10 of 16 sites, with a standard error of about 0.12. Those that have it needn't be typical.", "r²SCAN": 0.79, "HSE06": 0.85, "DD-PBE0": 0.87, "HISS": 0.91, "HSE06, relaxed": 0.86}, {"member": "4.75 g/cm³, cooled at 10 K/ps", "note": "Over 14 of 16 sites, with a standard error of about 0.06.", "r²SCAN": 0.7, "HSE06": 0.73, "DD-PBE0": 0.74, "HISS": 0.77, "HSE06, relaxed": 0.72}], "agreement": {"margin": 0.17, "all methods": {"on_each_member's_sign": {"agree": 4, "disagree": 0}, "on_each_pair's_order": {"agree": 2, "disagree": 0, "too_close_to_tell": 4}}, "HSE06 against r²SCAN": {"on_each_member's_sign": {"agree": 4, "disagree": 0}, "on_each_pair's_order": {"agree": 3, "disagree": 0, "too_close_to_tell": 3}, "mean_difference": 0.0375, "mean_absolute_difference_as_percent_of_the_mean_size": 4.5, "mean_absolute_difference_in_changes_between_members_as_percent_of_their_mean_size": 12.6}, "DD-PBE0 against r²SCAN": {"on_each_member's_sign": {"agree": 4, "disagree": 0}, "on_each_pair's_order": {"agree": 3, "disagree": 0, "too_close_to_tell": 3}, "mean_difference": 0.055, "mean_absolute_difference_as_percent_of_the_mean_size": 6.6, "mean_absolute_difference_in_changes_between_members_as_percent_of_their_mean_size": 13.6}, "HISS against r²SCAN": {"on_each_member's_sign": {"agree": 4, "disagree": 0}, "on_each_pair's_order": {"agree": 2, "disagree": 0, "too_close_to_tell": 4}, "mean_difference": 0.103, "mean_absolute_difference_as_percent_of_the_mean_size": 12.2, "mean_absolute_difference_in_changes_between_members_as_percent_of_their_mean_size": 20.4}, "HSE06, relaxed against r²SCAN": {"on_each_member's_sign": {"agree": 4, "disagree": 0}, "on_each_pair's_order": {"agree": 3, "disagree": 0, "too_close_to_tell": 3}, "mean_difference": 0.04, "mean_absolute_difference_as_percent_of_the_mean_size": 4.8, "mean_absolute_difference_in_changes_between_members_as_percent_of_their_mean_size": 15.5}}}, {"quantity": "the mean over sites of log10 of the rate per second of the lowest hop found at charge −2 (the spare oxide ion moves on), at 400 °C", "methods_and_checks": ["Plane-wave PAW DFT in our DFT code, in periodic amorphous cells of about 72 metal atoms that a learned potential quenched and r²SCAN relaxed. r²SCAN found the structures, and the hybrids are single points there. DD-PBE0 has 1/ε∞ of exact exchange, and HISS is a double range-separated hybrid. Each site is an O that was chosen at random, apart from its cell's others. \"HSE06, relaxed\" is no single point, but has each structure converged again in HSE06. At each charge DFT relaxed starting structures about the site. Where a first round of those gave a form of the wanted sort, with an even number of electrons, a learned potential proposed more. The lowest form of that sort was taken, which needn't be the lowest in the cell. Where hops were searched, it then settled, step by step, into any lower minimum that it reaches with its charge kept, either over less than 0.2 eV or, if that minimum is no hop away, by a way no higher than its lowest hop. The film wasn't annealed about it. At −2 the added O is an oxide ion like the rest, and is taken to be the one that is left over when all O are matched to the perfect film's sites by the least movement. At 0 two O are bonded, as a peroxide. The first starts lay within about 3.5 Å of the chosen O, and were followed wherever they relaxed to. The charge −1, which has one hole within 4.2 Å of the added O, was searched from their forms. A single hole counts as trapped if two atoms have at least 0.45 of its spin in r²SCAN, by Hirshfeld's moments. r²SCAN tends to spread a hole, and to distort the film too little about it. It may find none where a hybrid would, and the hybrids' single points may bind one too weakly. That, or a missed form, would make the correlation energy U too low. So a hole was also relaxed in HSE06 directly, with the metals pushed back from one O near the defect, and the spin set there. It began from r²SCAN's lowest minimum, or from the form with no hole, and r²SCAN's starts may include its result. In \"HSE06, relaxed\", levels and comparisons between sites take the lower of the two forms, unless that hole went over 4.2 Å away. Where it's over 0.1 eV the lower, those comparisons leave out the other methods' values that involve this charge, as a film's means always do. They leave out those values in every method where HSE06's hole didn't stay at the defect, and r²SCAN's lies over 0.2 eV above one that spread or went elsewhere. A hop moves the defect by over 1.5 Å, or changes which anions are bonded to each other. It keeps its charge all the way, and in r²SCAN has a barrier back of at least 0.15 eV. Ways on which the charge leaves for a band weren't aimed at, and don't count. An oxide ion often moves by pushing on the next, so any O within 3 Å of it may make that move. But where the spare's own place moves no more than 1.5 Å, it's called a rearrangement, and isn't ranked among the ion's hops. A peroxide's paths were searched without spin, so a lower one on which its two holes part would be missed. A hop's barrier is r²SCAN's highest saddle over the start, with no zero-point energy or correction for images. Where it has several, those within 0.1 eV of that one were tested too, and some lower ones, as where its prefactor is large. So was every saddle at which a peroxide's bond is over 1.6 Å long, or shared with a third O, as the hybrids raise those. Its rate adds the waiting time over any of them that lengthens the wait by a quarter or more in some method. An untested one may still be the slowest. A rate is along that one way, and counts no time in any minimum but the start. A hop's end may fall further. A single hop may be undone, so these aren't the activation energies of diffusion. A hop is a site's lowest of its sort in r²SCAN, even where the defect would sooner ionise. A site has no value where none of that sort was converged, and may have none where its search suggests a lower one, so those that have one needn't be typical. Nor has it one in a method in which the hop is shallow, with a filled level at its start or a counted saddle over the conduction edge or within 0.3 eV of it. Of a site's hops that end with the same sort of bonds among anions, only the lowest counts, and none does where a lower way was left unjoined. Rates are from harmonic transition-state theory with quantum modes and no thermal expansion, times Skodje and Truhlar's tunnelling factor for a parabolic barrier. A prefactor is one saddle's rate divided by exp(−barrier/kT), so it includes the zero-point energy, which the barrier leaves out. Every method's rate has r²SCAN's prefactor, in which any other mode within 15 cm⁻¹ of zero counts as 15. Two sites that lead to one form and hop count once. The methods share their sites, so they can agree on a difference that is only the sites' scatter. At 14 sites of seven such defects in two compositions, r²SCAN's search was repeated with about twice the starts and paths. Two, of F and Cl in an O's place, found lower starts and hadn't ended. Of the others' 14 lowest barriers, eight stayed within 0.05 eV, and six fell, by 3 to 23%, so a lower hop is often missed. Converged again in cells four times as large, in r²SCAN at the lower cutoff, 13 barriers moved by 0.06 eV (root mean square; 4% of their mean), and one of them by about 20%. Another, which moves 26 atoms, didn't converge there. At the same structures, 94 r²SCAN barriers, none of them O₂'s, differed in VASP by 0.05 eV (root mean square; 4% of their mean), and the oxide ion's by 9%. Against the RPA at the same structures, 131 barriers of F, Cl, N₂ and the oxide ion differed by 8% in r²SCAN, 4% in HSE06, 5% in DD-PBE0 and 14% in HISS (root mean squares, over their mean of 1.3 eV). But 31 of a peroxide were on average 5% under the RPA's in r²SCAN, and 28% over it in HSE06, 33% in DD-PBE0 and 55% in HISS. These defects' prefactors weren't tested, and nor was the harmonic approximation. We know of no measured barrier or rate that is surely this defect's, so these values are unchecked."], "members": [{"member": "5.84 g/cm³, cooled at 10 K/ps", "note": "Over 25 of 32 sites, with a standard error of about 0.45. At 4 of them, in some method and with electrons at the conduction edge, the defect may sooner change its charge.", "r²SCAN": 7.1, "HSE06": 6.8, "DD-PBE0": 6.6, "HISS": 6.1, "HSE06, relaxed": 6.8}, {"member": "5.53 g/cm³, cooled at 10 K/ps", "note": "Over 15 of 16 sites, with a standard error of about 0.59. At 5 of them, in some method and with electrons at the conduction edge, the defect may sooner change its charge.", "r²SCAN": 5.1, "HSE06": 4.9, "DD-PBE0": 4.7, "HISS": 4.2, "HSE06, relaxed": 4.9}, {"member": "5.24 g/cm³, cooled at 10 K/ps", "note": "Over 10 of 16 sites, with a standard error of about 0.87. Those that have it needn't be typical.", "r²SCAN": 6.7, "HSE06": 6.3, "DD-PBE0": 6.1, "HISS": 5.8, "HSE06, relaxed": 6.2}, {"member": "4.75 g/cm³, cooled at 10 K/ps", "note": "Over 14 of 16 sites, with a standard error of about 0.52.", "r²SCAN": 7.7, "HSE06": 7.5, "DD-PBE0": 7.3, "HISS": 7.1, "HSE06, relaxed": 7.5}], "agreement": {"margin": 1.23, "all methods": {"on_each_member's_sign": {"agree": 4, "disagree": 0}, "on_each_pair's_order": {"agree": 3, "disagree": 0, "too_close_to_tell": 3}}, "HSE06 against r²SCAN": {"on_each_member's_sign": {"agree": 4, "disagree": 0}, "on_each_pair's_order": {"agree": 3, "disagree": 0, "too_close_to_tell": 3}, "mean_difference": -0.275, "mean_absolute_difference_as_percent_of_the_mean_size": 4.1, "mean_absolute_difference_in_changes_between_members_as_percent_of_their_mean_size": 8.5}, "DD-PBE0 against r²SCAN": {"on_each_member's_sign": {"agree": 4, "disagree": 0}, "on_each_pair's_order": {"agree": 3, "disagree": 0, "too_close_to_tell": 3}, "mean_difference": -0.475, "mean_absolute_difference_as_percent_of_the_mean_size": 7.1, "mean_absolute_difference_in_changes_between_members_as_percent_of_their_mean_size": 8.5}, "HISS against r²SCAN": {"on_each_member's_sign": {"agree": 4, "disagree": 0}, "on_each_pair's_order": {"agree": 3, "disagree": 0, "too_close_to_tell": 3}, "mean_difference": -0.85, "mean_absolute_difference_as_percent_of_the_mean_size": 12.8, "mean_absolute_difference_in_changes_between_members_as_percent_of_their_mean_size": 14.6}, "HSE06, relaxed against r²SCAN": {"on_each_member's_sign": {"agree": 4, "disagree": 0}, "on_each_pair's_order": {"agree": 3, "disagree": 0, "too_close_to_tell": 3}, "mean_difference": -0.3, "mean_absolute_difference_as_percent_of_the_mean_size": 4.5, "mean_absolute_difference_in_changes_between_members_as_percent_of_their_mean_size": 12.2}}}, {"quantity": "the mean over sites of the barrier of the lowest hop found at charge 0 (the O–O bond passes to another pair of O), in eV", "methods_and_checks": ["Plane-wave PAW DFT in our DFT code, in periodic amorphous cells of about 72 metal atoms that a learned potential quenched and r²SCAN relaxed. r²SCAN found the structures, and the hybrids are single points there. DD-PBE0 has 1/ε∞ of exact exchange, and HISS is a double range-separated hybrid. Each site is an O that was chosen at random, apart from its cell's others. \"HSE06, relaxed\" is no single point, but has each structure converged again in HSE06. At each charge DFT relaxed starting structures about the site. Where a first round of those gave a form of the wanted sort, with an even number of electrons, a learned potential proposed more. The lowest form of that sort was taken, which needn't be the lowest in the cell. Where hops were searched, it then settled, step by step, into any lower minimum that it reaches with its charge kept, either over less than 0.2 eV or, if that minimum is no hop away, by a way no higher than its lowest hop. The film wasn't annealed about it. At −2 the added O is an oxide ion like the rest, and is taken to be the one that is left over when all O are matched to the perfect film's sites by the least movement. At 0 two O are bonded, as a peroxide. The first starts lay within about 3.5 Å of the chosen O, and were followed wherever they relaxed to. The charge −1, which has one hole within 4.2 Å of the added O, was searched from their forms. A single hole counts as trapped if two atoms have at least 0.45 of its spin in r²SCAN, by Hirshfeld's moments. r²SCAN tends to spread a hole, and to distort the film too little about it. It may find none where a hybrid would, and the hybrids' single points may bind one too weakly. That, or a missed form, would make the correlation energy U too low. So a hole was also relaxed in HSE06 directly, with the metals pushed back from one O near the defect, and the spin set there. It began from r²SCAN's lowest minimum, or from the form with no hole, and r²SCAN's starts may include its result. In \"HSE06, relaxed\", levels and comparisons between sites take the lower of the two forms, unless that hole went over 4.2 Å away. Where it's over 0.1 eV the lower, those comparisons leave out the other methods' values that involve this charge, as a film's means always do. They leave out those values in every method where HSE06's hole didn't stay at the defect, and r²SCAN's lies over 0.2 eV above one that spread or went elsewhere. A hop moves the defect by over 1.5 Å, or changes which anions are bonded to each other. It keeps its charge all the way, and in r²SCAN has a barrier back of at least 0.15 eV. Ways on which the charge leaves for a band weren't aimed at, and don't count. An oxide ion often moves by pushing on the next, so any O within 3 Å of it may make that move. But where the spare's own place moves no more than 1.5 Å, it's called a rearrangement, and isn't ranked among the ion's hops. A peroxide's paths were searched without spin, so a lower one on which its two holes part would be missed. A hop's barrier is r²SCAN's highest saddle over the start, with no zero-point energy or correction for images. Where it has several, those within 0.1 eV of that one were tested too, and some lower ones, as where its prefactor is large. So was every saddle at which a peroxide's bond is over 1.6 Å long, or shared with a third O, as the hybrids raise those. Its rate adds the waiting time over any of them that lengthens the wait by a quarter or more in some method. An untested one may still be the slowest. A rate is along that one way, and counts no time in any minimum but the start. A hop's end may fall further. A single hop may be undone, so these aren't the activation energies of diffusion. A hop is a site's lowest of its sort in r²SCAN, even where the defect would sooner ionise. A site has no value where none of that sort was converged, and may have none where its search suggests a lower one, so those that have one needn't be typical. Nor has it one in a method in which the hop is shallow, with a filled level at its start or a counted saddle over the conduction edge or within 0.3 eV of it. Of a site's hops that end with the same sort of bonds among anions, only the lowest counts, and none does where a lower way was left unjoined. Two sites that lead to one form and hop count once. The methods share their sites, so they can agree on a difference that is only the sites' scatter. At 14 sites of seven such defects in two compositions, r²SCAN's search was repeated with about twice the starts and paths. Two, of F and Cl in an O's place, found lower starts and hadn't ended. Of the others' 14 lowest barriers, eight stayed within 0.05 eV, and six fell, by 3 to 23%, so a lower hop is often missed. Converged again in cells four times as large, in r²SCAN at the lower cutoff, 13 barriers moved by 0.06 eV (root mean square; 4% of their mean), and one of them by about 20%. Another, which moves 26 atoms, didn't converge there. At the same structures, 94 r²SCAN barriers, none of them O₂'s, differed in VASP by 0.05 eV (root mean square; 4% of their mean), and the oxide ion's by 9%. Against the RPA at the same structures, 131 barriers of F, Cl, N₂ and the oxide ion differed by 8% in r²SCAN, 4% in HSE06, 5% in DD-PBE0 and 14% in HISS (root mean squares, over their mean of 1.3 eV). But 31 of a peroxide were on average 5% under the RPA's in r²SCAN, and 28% over it in HSE06, 33% in DD-PBE0 and 55% in HISS. These defects' prefactors weren't tested, and nor was the harmonic approximation. We know of no measured barrier or rate that is surely this defect's, so these values are unchecked."], "members": [{"member": "5.84 g/cm³, cooled at 10 K/ps", "note": "Over 30 of 32 sites, with a standard error of about 0.04. At 30 of them, in some method and with electrons at the conduction edge, the defect may sooner change its charge.", "r²SCAN": 0.93, "HSE06": 1.31, "DD-PBE0": 1.38, "HISS": 1.64, "HSE06, relaxed": 1.31}, {"member": "5.53 g/cm³, cooled at 10 K/ps", "note": "Over 16 of 16 sites, with a standard error of about 0.05. At 16 of them, in some method and with electrons at the conduction edge, the defect may sooner change its charge.", "r²SCAN": 1.15, "HSE06": 1.55, "DD-PBE0": 1.65, "HISS": 1.9, "HSE06, relaxed": 1.55}, {"member": "5.24 g/cm³, cooled at 10 K/ps", "note": "Over 16 of 16 sites, with a standard error of about 0.07. At 16 of them, in some method and with electrons at the conduction edge, the defect may sooner change its charge.", "r²SCAN": 1.05, "HSE06": 1.46, "DD-PBE0": 1.59, "HISS": 1.79, "HSE06, relaxed": 1.46}, {"member": "4.75 g/cm³, cooled at 10 K/ps", "note": "Over 14 of 16 sites, with a standard error of about 0.04. At 14 of them, in some method and with electrons at the conduction edge, the defect may sooner change its charge.", "r²SCAN": 1.16, "HSE06": 1.58, "DD-PBE0": 1.77, "HISS": 1.95, "HSE06, relaxed": 1.58}], "agreement": {"margin": 0.1, "all methods": {"on_each_member's_sign": {"agree": 4, "disagree": 0}, "on_each_pair's_order": {"agree": 4, "disagree": 0, "too_close_to_tell": 2}}, "HSE06 against r²SCAN": {"on_each_member's_sign": {"agree": 4, "disagree": 0}, "on_each_pair's_order": {"agree": 4, "disagree": 0, "too_close_to_tell": 2}, "mean_difference": 0.403, "mean_absolute_difference_as_percent_of_the_mean_size": 37.5, "mean_absolute_difference_in_changes_between_members_as_percent_of_their_mean_size": 16.5}, "DD-PBE0 against r²SCAN": {"on_each_member's_sign": {"agree": 4, "disagree": 0}, "on_each_pair's_order": {"agree": 4, "disagree": 0, "too_close_to_tell": 2}, "mean_difference": 0.525, "mean_absolute_difference_as_percent_of_the_mean_size": 49.0, "mean_absolute_difference_in_changes_between_members_as_percent_of_their_mean_size": 65.8}, "HISS against r²SCAN": {"on_each_member's_sign": {"agree": 4, "disagree": 0}, "on_each_pair's_order": {"agree": 4, "disagree": 0, "too_close_to_tell": 2}, "mean_difference": 0.747, "mean_absolute_difference_as_percent_of_the_mean_size": 69.7, "mean_absolute_difference_in_changes_between_members_as_percent_of_their_mean_size": 31.6}, "HSE06, relaxed against r²SCAN": {"on_each_member's_sign": {"agree": 4, "disagree": 0}, "on_each_pair's_order": {"agree": 4, "disagree": 0, "too_close_to_tell": 2}, "mean_difference": 0.403, "mean_absolute_difference_as_percent_of_the_mean_size": 37.5, "mean_absolute_difference_in_changes_between_members_as_percent_of_their_mean_size": 16.5}}}, {"quantity": "the mean over sites of log10 of the rate per second of the lowest hop found at charge 0 (the O–O bond passes to another pair of O), at 400 °C", "methods_and_checks": ["Plane-wave PAW DFT in our DFT code, in periodic amorphous cells of about 72 metal atoms that a learned potential quenched and r²SCAN relaxed. r²SCAN found the structures, and the hybrids are single points there. DD-PBE0 has 1/ε∞ of exact exchange, and HISS is a double range-separated hybrid. Each site is an O that was chosen at random, apart from its cell's others. \"HSE06, relaxed\" is no single point, but has each structure converged again in HSE06. At each charge DFT relaxed starting structures about the site. Where a first round of those gave a form of the wanted sort, with an even number of electrons, a learned potential proposed more. The lowest form of that sort was taken, which needn't be the lowest in the cell. Where hops were searched, it then settled, step by step, into any lower minimum that it reaches with its charge kept, either over less than 0.2 eV or, if that minimum is no hop away, by a way no higher than its lowest hop. The film wasn't annealed about it. At −2 the added O is an oxide ion like the rest, and is taken to be the one that is left over when all O are matched to the perfect film's sites by the least movement. At 0 two O are bonded, as a peroxide. The first starts lay within about 3.5 Å of the chosen O, and were followed wherever they relaxed to. The charge −1, which has one hole within 4.2 Å of the added O, was searched from their forms. A single hole counts as trapped if two atoms have at least 0.45 of its spin in r²SCAN, by Hirshfeld's moments. r²SCAN tends to spread a hole, and to distort the film too little about it. It may find none where a hybrid would, and the hybrids' single points may bind one too weakly. That, or a missed form, would make the correlation energy U too low. So a hole was also relaxed in HSE06 directly, with the metals pushed back from one O near the defect, and the spin set there. It began from r²SCAN's lowest minimum, or from the form with no hole, and r²SCAN's starts may include its result. In \"HSE06, relaxed\", levels and comparisons between sites take the lower of the two forms, unless that hole went over 4.2 Å away. Where it's over 0.1 eV the lower, those comparisons leave out the other methods' values that involve this charge, as a film's means always do. They leave out those values in every method where HSE06's hole didn't stay at the defect, and r²SCAN's lies over 0.2 eV above one that spread or went elsewhere. A hop moves the defect by over 1.5 Å, or changes which anions are bonded to each other. It keeps its charge all the way, and in r²SCAN has a barrier back of at least 0.15 eV. Ways on which the charge leaves for a band weren't aimed at, and don't count. An oxide ion often moves by pushing on the next, so any O within 3 Å of it may make that move. But where the spare's own place moves no more than 1.5 Å, it's called a rearrangement, and isn't ranked among the ion's hops. A peroxide's paths were searched without spin, so a lower one on which its two holes part would be missed. A hop's barrier is r²SCAN's highest saddle over the start, with no zero-point energy or correction for images. Where it has several, those within 0.1 eV of that one were tested too, and some lower ones, as where its prefactor is large. So was every saddle at which a peroxide's bond is over 1.6 Å long, or shared with a third O, as the hybrids raise those. Its rate adds the waiting time over any of them that lengthens the wait by a quarter or more in some method. An untested one may still be the slowest. A rate is along that one way, and counts no time in any minimum but the start. A hop's end may fall further. A single hop may be undone, so these aren't the activation energies of diffusion. A hop is a site's lowest of its sort in r²SCAN, even where the defect would sooner ionise. A site has no value where none of that sort was converged, and may have none where its search suggests a lower one, so those that have one needn't be typical. Nor has it one in a method in which the hop is shallow, with a filled level at its start or a counted saddle over the conduction edge or within 0.3 eV of it. Of a site's hops that end with the same sort of bonds among anions, only the lowest counts, and none does where a lower way was left unjoined. Rates are from harmonic transition-state theory with quantum modes and no thermal expansion, times Skodje and Truhlar's tunnelling factor for a parabolic barrier. A prefactor is one saddle's rate divided by exp(−barrier/kT), so it includes the zero-point energy, which the barrier leaves out. Every method's rate has r²SCAN's prefactor, in which any other mode within 15 cm⁻¹ of zero counts as 15. Two sites that lead to one form and hop count once. The methods share their sites, so they can agree on a difference that is only the sites' scatter. At 14 sites of seven such defects in two compositions, r²SCAN's search was repeated with about twice the starts and paths. Two, of F and Cl in an O's place, found lower starts and hadn't ended. Of the others' 14 lowest barriers, eight stayed within 0.05 eV, and six fell, by 3 to 23%, so a lower hop is often missed. Converged again in cells four times as large, in r²SCAN at the lower cutoff, 13 barriers moved by 0.06 eV (root mean square; 4% of their mean), and one of them by about 20%. Another, which moves 26 atoms, didn't converge there. At the same structures, 94 r²SCAN barriers, none of them O₂'s, differed in VASP by 0.05 eV (root mean square; 4% of their mean), and the oxide ion's by 9%. Against the RPA at the same structures, 131 barriers of F, Cl, N₂ and the oxide ion differed by 8% in r²SCAN, 4% in HSE06, 5% in DD-PBE0 and 14% in HISS (root mean squares, over their mean of 1.3 eV). But 31 of a peroxide were on average 5% under the RPA's in r²SCAN, and 28% over it in HSE06, 33% in DD-PBE0 and 55% in HISS. These defects' prefactors weren't tested, and nor was the harmonic approximation. We know of no measured barrier or rate that is surely this defect's, so these values are unchecked."], "members": [{"member": "5.84 g/cm³, cooled at 10 K/ps", "note": "Over 30 of 32 sites, with a standard error of about 0.27. At 30 of them, in some method and with electrons at the conduction edge, the defect may sooner change its charge.", "r²SCAN": 6.1, "HSE06": 3.2, "DD-PBE0": 2.7, "HISS": 0.6, "HSE06, relaxed": 3.1}, {"member": "5.53 g/cm³, cooled at 10 K/ps", "note": "Over 16 of 16 sites, with a standard error of about 0.41. At 16 of them, in some method and with electrons at the conduction edge, the defect may sooner change its charge.", "r²SCAN": 4.7, "HSE06": 1.7, "DD-PBE0": 0.9, "HISS": -0.9, "HSE06, relaxed": 1.8}, {"member": "5.24 g/cm³, cooled at 10 K/ps", "note": "Over 16 of 16 sites, with a standard error of about 0.49. At 16 of them, in some method and with electrons at the conduction edge, the defect may sooner change its charge.", "r²SCAN": 5.4, "HSE06": 2.3, "DD-PBE0": 1.4, "HISS": -0.1, "HSE06, relaxed": 2.3}, {"member": "4.75 g/cm³, cooled at 10 K/ps", "note": "Over 14 of 16 sites, with a standard error of about 0.26. At 14 of them, in some method and with electrons at the conduction edge, the defect may sooner change its charge.", "r²SCAN": 4.6, "HSE06": 1.5, "DD-PBE0": 0.0, "HISS": -1.3, "HSE06, relaxed": 1.5}], "agreement": {"margin": 0.69, "all methods": {"on_each_member's_sign": {"agree": 0, "disagree": 2, "too_close_to_tell": 2}, "on_each_pair's_order": {"agree": 4, "disagree": 0, "too_close_to_tell": 2}}, "HSE06 against r²SCAN": {"on_each_member's_sign": {"agree": 4, "disagree": 0}, "on_each_pair's_order": {"agree": 4, "disagree": 0, "too_close_to_tell": 2}, "mean_difference": -3.02, "mean_absolute_difference_as_percent_of_the_mean_size": 58.2, "mean_absolute_difference_in_changes_between_members_as_percent_of_their_mean_size": 13.5}, "DD-PBE0 against r²SCAN": {"on_each_member's_sign": {"agree": 3, "disagree": 0, "too_close_to_tell": 1}, "on_each_pair's_order": {"agree": 4, "disagree": 0, "too_close_to_tell": 2}, "mean_difference": -3.95, "mean_absolute_difference_as_percent_of_the_mean_size": 76.0, "mean_absolute_difference_in_changes_between_members_as_percent_of_their_mean_size": 73.1}, "HISS against r²SCAN": {"on_each_member's_sign": {"agree": 0, "disagree": 2, "too_close_to_tell": 2}, "on_each_pair's_order": {"agree": 5, "disagree": 0, "too_close_to_tell": 1}, "mean_difference": -5.62, "mean_absolute_difference_as_percent_of_the_mean_size": 108.2, "mean_absolute_difference_in_changes_between_members_as_percent_of_their_mean_size": 25.0}, "HSE06, relaxed against r²SCAN": {"on_each_member's_sign": {"agree": 4, "disagree": 0}, "on_each_pair's_order": {"agree": 4, "disagree": 0, "too_close_to_tell": 2}, "mean_difference": -3.02, "mean_absolute_difference_as_percent_of_the_mean_size": 58.2, "mean_absolute_difference_in_changes_between_members_as_percent_of_their_mean_size": 13.5}}}, {"quantity": "the mean over sites of the level (0/−2) from the conduction edge, in eV", "methods_and_checks": ["Plane-wave PAW DFT in our DFT code, in periodic amorphous cells of about 72 metal atoms that a learned potential quenched and r²SCAN relaxed. r²SCAN found the structures, and the hybrids are single points there. DD-PBE0 has 1/ε∞ of exact exchange, and HISS is a double range-separated hybrid. Each site is an O that was chosen at random, apart from its cell's others. \"HSE06, relaxed\" is no single point, but has each structure converged again in HSE06. At each charge DFT relaxed starting structures about the site. Where a first round of those gave a form of the wanted sort, with an even number of electrons, a learned potential proposed more. The lowest form of that sort was taken, which needn't be the lowest in the cell. Where hops were searched, it then settled, step by step, into any lower minimum that it reaches with its charge kept, either over less than 0.2 eV or, if that minimum is no hop away, by a way no higher than its lowest hop. The film wasn't annealed about it. At −2 the added O is an oxide ion like the rest, and is taken to be the one that is left over when all O are matched to the perfect film's sites by the least movement. At 0 two O are bonded, as a peroxide. The first starts lay within about 3.5 Å of the chosen O, and were followed wherever they relaxed to. The charge −1, which has one hole within 4.2 Å of the added O, was searched from their forms. A single hole counts as trapped if two atoms have at least 0.45 of its spin in r²SCAN, by Hirshfeld's moments. r²SCAN tends to spread a hole, and to distort the film too little about it. It may find none where a hybrid would, and the hybrids' single points may bind one too weakly. That, or a missed form, would make the correlation energy U too low. So a hole was also relaxed in HSE06 directly, with the metals pushed back from one O near the defect, and the spin set there. It began from r²SCAN's lowest minimum, or from the form with no hole, and r²SCAN's starts may include its result. In \"HSE06, relaxed\", levels and comparisons between sites take the lower of the two forms, unless that hole went over 4.2 Å away. Where it's over 0.1 eV the lower, those comparisons leave out the other methods' values that involve this charge, as a film's means always do. They leave out those values in every method where HSE06's hole didn't stay at the defect, and r²SCAN's lies over 0.2 eV above one that spread or went elsewhere. A formation energy has the Fermi level at the same method's conduction edge, counts O from ½O₂ at rest, and has Kumagai and Oba's correction for a charge's images. A level (q/q′) is the Fermi level at which those charges' lowest forms tie. Unless they say otherwise, levels are counted from the same method's conduction edge in the perfect cell, with its atoms at rest, so a positive one is in the band. The valence edge is that cell's highest filled level, and a level under it means that the holes would rather be in the band. Two charges' forms may lie at different places, and what is calculated from both then includes the energy of that move. A site that has no such form, as one that traps nothing, has no value. Two sites that lead to one form count once. The methods share their sites, so they can agree on a difference that is only the sites' scatter. At 30 sites of ten such defects in three compositions, r²SCAN's search was repeated with up to twice the starts and other random shakes. Of their 55 forms, 51 kept their energy within 0.05 eV. The other four differed by 0.3 to 0.5 eV (20 to 35% of r²SCAN's mean gap), two each way, so a search can miss a lower form. In cells four times as large, relaxed again in r²SCAN at the lower cutoff and with no new search, 55 formation energies moved by 0.13 eV, and 39 levels by 0.12 (root mean squares; both about 9% of that gap). Those of charged added O, of two holes and of two trapped electrons moved by up to 0.5. At the same structures, 16 r²SCAN levels differed in VASP by 0.04 eV, and 47 formation energies by 0.08 (root mean squares; 3 and 6% of that gap). From each method's conduction edge, 27 two-electron levels of added O, and of N, F or Cl in an O's place, lay on average 0.60 eV higher in r²SCAN than in the RPA with G₀W₀'s edge, and 0.42 higher in HSE06 (20 and 14% of G₀W₀'s gap). DD-PBE0's and HISS's differed from the RPA's by 2 and 4% of it (root mean squares). No energy or level of this defect in an amorphous film was compared with a measurement, so those and their trends with composition are unchecked. We found no sound measured energy of a peroxide of In, Ga or Zn. In crystals, the enthalpies of making Li₂O₂, SrO₂ and BaO₂ from their metals' oxides and O₂ were compared with measured ones, at 298 K and with r²SCAN's harmonic modes. HSE06's were too high by 0.29 eV for each added O (a root mean square; 49% of their size), which misses our bar of 0.2 eV, DD-PBE0's by 49%, HISS's by 41% and r²SCAN's by 27%. HSE06's changes between metals were off by 17% of the measured changes, within our bar of 50%. HSE06's gap of amorphous InGaZnO₄ is 21% under measured ones, and DD-PBE0's and HISS's are 8 to 9% over."], "members": [{"member": "5.84 g/cm³, cooled at 10 K/ps", "note": "Over 31 of 32 sites, with a standard error of about 0.04. Hops were searched at 30 sites, which lets a form settle lower.", "r²SCAN": -0.9, "HSE06": -1.07, "DD-PBE0": -1.48, "HISS": -1.49, "HSE06, relaxed": -1.09}, {"member": "5.53 g/cm³, cooled at 10 K/ps", "note": "Over 15 of 16 sites, with a standard error of about 0.06. Hops were searched at 16 sites, which lets a form settle lower.", "r²SCAN": -1.02, "HSE06": -1.19, "DD-PBE0": -1.66, "HISS": -1.59, "HSE06, relaxed": -1.22}, {"member": "5.24 g/cm³, cooled at 10 K/ps", "note": "Over 13 of 16 sites, with a standard error of about 0.05. Hops were searched at 16 sites, which lets a form settle lower.", "r²SCAN": -0.95, "HSE06": -1.12, "DD-PBE0": -1.63, "HISS": -1.48, "HSE06, relaxed": -1.16}, {"member": "4.75 g/cm³, cooled at 10 K/ps", "note": "Over 14 of 16 sites, with a standard error of about 0.05. Hops were searched at 16 sites, which lets a form settle lower.", "r²SCAN": -1.02, "HSE06": -1.16, "DD-PBE0": -1.75, "HISS": -1.48, "HSE06, relaxed": -1.18}], "agreement": {"margin": 0.09, "all methods": {"on_each_member's_sign": {"agree": 4, "disagree": 0}, "on_each_pair's_order": {"agree": 1, "disagree": 0, "too_close_to_tell": 5}}, "HSE06 against r²SCAN": {"on_each_member's_sign": {"agree": 4, "disagree": 0}, "on_each_pair's_order": {"agree": 1, "disagree": 0, "too_close_to_tell": 5}, "mean_difference": -0.163, "mean_absolute_difference_as_percent_of_the_mean_size": 16.7, "mean_absolute_difference_in_changes_between_members_as_percent_of_their_mean_size": null}, "DD-PBE0 against r²SCAN": {"on_each_member's_sign": {"agree": 4, "disagree": 0}, "on_each_pair's_order": {"agree": 2, "disagree": 0, "too_close_to_tell": 4}, "mean_difference": -0.657, "mean_absolute_difference_as_percent_of_the_mean_size": 67.6, "mean_absolute_difference_in_changes_between_members_as_percent_of_their_mean_size": null}, "HISS against r²SCAN": {"on_each_member's_sign": {"agree": 4, "disagree": 0}, "on_each_pair's_order": {"agree": 1, "disagree": 0, "too_close_to_tell": 5}, "mean_difference": -0.537, "mean_absolute_difference_as_percent_of_the_mean_size": 55.3, "mean_absolute_difference_in_changes_between_members_as_percent_of_their_mean_size": null}, "HSE06, relaxed against r²SCAN": {"on_each_member's_sign": {"agree": 4, "disagree": 0}, "on_each_pair's_order": {"agree": 1, "disagree": 0, "too_close_to_tell": 5}, "mean_difference": -0.19, "mean_absolute_difference_as_percent_of_the_mean_size": 19.5, "mean_absolute_difference_in_changes_between_members_as_percent_of_their_mean_size": null}}}, {"quantity": "the mean over sites of the level (0/−1) from the conduction edge, in eV", "methods_and_checks": ["Plane-wave PAW DFT in our DFT code, in periodic amorphous cells of about 72 metal atoms that a learned potential quenched and r²SCAN relaxed. r²SCAN found the structures, and the hybrids are single points there. DD-PBE0 has 1/ε∞ of exact exchange, and HISS is a double range-separated hybrid. Each site is an O that was chosen at random, apart from its cell's others. \"HSE06, relaxed\" is no single point, but has each structure converged again in HSE06. At each charge DFT relaxed starting structures about the site. Where a first round of those gave a form of the wanted sort, with an even number of electrons, a learned potential proposed more. The lowest form of that sort was taken, which needn't be the lowest in the cell. Where hops were searched, it then settled, step by step, into any lower minimum that it reaches with its charge kept, either over less than 0.2 eV or, if that minimum is no hop away, by a way no higher than its lowest hop. The film wasn't annealed about it. At −2 the added O is an oxide ion like the rest, and is taken to be the one that is left over when all O are matched to the perfect film's sites by the least movement. At 0 two O are bonded, as a peroxide. The first starts lay within about 3.5 Å of the chosen O, and were followed wherever they relaxed to. The charge −1, which has one hole within 4.2 Å of the added O, was searched from their forms. A single hole counts as trapped if two atoms have at least 0.45 of its spin in r²SCAN, by Hirshfeld's moments. r²SCAN tends to spread a hole, and to distort the film too little about it. It may find none where a hybrid would, and the hybrids' single points may bind one too weakly. That, or a missed form, would make the correlation energy U too low. So a hole was also relaxed in HSE06 directly, with the metals pushed back from one O near the defect, and the spin set there. It began from r²SCAN's lowest minimum, or from the form with no hole, and r²SCAN's starts may include its result. In \"HSE06, relaxed\", levels and comparisons between sites take the lower of the two forms, unless that hole went over 4.2 Å away. Where it's over 0.1 eV the lower, those comparisons leave out the other methods' values that involve this charge, as a film's means always do. They leave out those values in every method where HSE06's hole didn't stay at the defect, and r²SCAN's lies over 0.2 eV above one that spread or went elsewhere. A formation energy has the Fermi level at the same method's conduction edge, counts O from ½O₂ at rest, and has Kumagai and Oba's correction for a charge's images. A level (q/q′) is the Fermi level at which those charges' lowest forms tie. Unless they say otherwise, levels are counted from the same method's conduction edge in the perfect cell, with its atoms at rest, so a positive one is in the band. The valence edge is that cell's highest filled level, and a level under it means that the holes would rather be in the band. Two charges' forms may lie at different places, and what is calculated from both then includes the energy of that move. A site that has no such form, as one that traps nothing, has no value. Two sites that lead to one form count once. The methods share their sites, so they can agree on a difference that is only the sites' scatter. At 30 sites of ten such defects in three compositions, r²SCAN's search was repeated with up to twice the starts and other random shakes. Of their 55 forms, 51 kept their energy within 0.05 eV. The other four differed by 0.3 to 0.5 eV (20 to 35% of r²SCAN's mean gap), two each way, so a search can miss a lower form. In cells four times as large, relaxed again in r²SCAN at the lower cutoff and with no new search, 55 formation energies moved by 0.13 eV, and 39 levels by 0.12 (root mean squares; both about 9% of that gap). Those of charged added O, of two holes and of two trapped electrons moved by up to 0.5. At the same structures, 16 r²SCAN levels differed in VASP by 0.04 eV, and 47 formation energies by 0.08 (root mean squares; 3 and 6% of that gap). From each method's conduction edge, 27 two-electron levels of added O, and of N, F or Cl in an O's place, lay on average 0.60 eV higher in r²SCAN than in the RPA with G₀W₀'s edge, and 0.42 higher in HSE06 (20 and 14% of G₀W₀'s gap). DD-PBE0's and HISS's differed from the RPA's by 2 and 4% of it (root mean squares). No energy or level of this defect in an amorphous film was compared with a measurement, so those and their trends with composition are unchecked. We found no sound measured energy of a peroxide of In, Ga or Zn. In crystals, the enthalpies of making Li₂O₂, SrO₂ and BaO₂ from their metals' oxides and O₂ were compared with measured ones, at 298 K and with r²SCAN's harmonic modes. HSE06's were too high by 0.29 eV for each added O (a root mean square; 49% of their size), which misses our bar of 0.2 eV, DD-PBE0's by 49%, HISS's by 41% and r²SCAN's by 27%. HSE06's changes between metals were off by 17% of the measured changes, within our bar of 50%. HSE06's gap of amorphous InGaZnO₄ is 21% under measured ones, and DD-PBE0's and HISS's are 8 to 9% over."], "members": [{"member": "5.84 g/cm³, cooled at 10 K/ps", "note": "Over 31 of 32 sites, with a standard error of about 0.07. Hops were searched at 30 sites, which lets a form settle lower.", "HSE06, relaxed": -0.68}, {"member": "5.53 g/cm³, cooled at 10 K/ps", "note": "Over 16 of 16 sites, with a standard error of about 0.08. Hops were searched at 16 sites, which lets a form settle lower.", "HSE06, relaxed": -1.0}, {"member": "5.24 g/cm³, cooled at 10 K/ps", "note": "Over 16 of 16 sites, with a standard error of about 0.07. Hops were searched at 16 sites, which lets a form settle lower.", "HSE06, relaxed": -0.79}, {"member": "4.75 g/cm³, cooled at 10 K/ps", "note": "Over 14 of 16 sites, with a standard error of about 0.07. Hops were searched at 16 sites, which lets a form settle lower.", "HSE06, relaxed": -0.81}]}, {"quantity": "the mean over sites of the level (−1/−2) from the conduction edge, in eV", "methods_and_checks": ["Plane-wave PAW DFT in our DFT code, in periodic amorphous cells of about 72 metal atoms that a learned potential quenched and r²SCAN relaxed. r²SCAN found the structures, and the hybrids are single points there. DD-PBE0 has 1/ε∞ of exact exchange, and HISS is a double range-separated hybrid. Each site is an O that was chosen at random, apart from its cell's others. \"HSE06, relaxed\" is no single point, but has each structure converged again in HSE06. At each charge DFT relaxed starting structures about the site. Where a first round of those gave a form of the wanted sort, with an even number of electrons, a learned potential proposed more. The lowest form of that sort was taken, which needn't be the lowest in the cell. Where hops were searched, it then settled, step by step, into any lower minimum that it reaches with its charge kept, either over less than 0.2 eV or, if that minimum is no hop away, by a way no higher than its lowest hop. The film wasn't annealed about it. At −2 the added O is an oxide ion like the rest, and is taken to be the one that is left over when all O are matched to the perfect film's sites by the least movement. At 0 two O are bonded, as a peroxide. The first starts lay within about 3.5 Å of the chosen O, and were followed wherever they relaxed to. The charge −1, which has one hole within 4.2 Å of the added O, was searched from their forms. A single hole counts as trapped if two atoms have at least 0.45 of its spin in r²SCAN, by Hirshfeld's moments. r²SCAN tends to spread a hole, and to distort the film too little about it. It may find none where a hybrid would, and the hybrids' single points may bind one too weakly. That, or a missed form, would make the correlation energy U too low. So a hole was also relaxed in HSE06 directly, with the metals pushed back from one O near the defect, and the spin set there. It began from r²SCAN's lowest minimum, or from the form with no hole, and r²SCAN's starts may include its result. In \"HSE06, relaxed\", levels and comparisons between sites take the lower of the two forms, unless that hole went over 4.2 Å away. Where it's over 0.1 eV the lower, those comparisons leave out the other methods' values that involve this charge, as a film's means always do. They leave out those values in every method where HSE06's hole didn't stay at the defect, and r²SCAN's lies over 0.2 eV above one that spread or went elsewhere. A formation energy has the Fermi level at the same method's conduction edge, counts O from ½O₂ at rest, and has Kumagai and Oba's correction for a charge's images. A level (q/q′) is the Fermi level at which those charges' lowest forms tie. Unless they say otherwise, levels are counted from the same method's conduction edge in the perfect cell, with its atoms at rest, so a positive one is in the band. The valence edge is that cell's highest filled level, and a level under it means that the holes would rather be in the band. Two charges' forms may lie at different places, and what is calculated from both then includes the energy of that move. A site that has no such form, as one that traps nothing, has no value. Two sites that lead to one form count once. The methods share their sites, so they can agree on a difference that is only the sites' scatter. At 30 sites of ten such defects in three compositions, r²SCAN's search was repeated with up to twice the starts and other random shakes. Of their 55 forms, 51 kept their energy within 0.05 eV. The other four differed by 0.3 to 0.5 eV (20 to 35% of r²SCAN's mean gap), two each way, so a search can miss a lower form. In cells four times as large, relaxed again in r²SCAN at the lower cutoff and with no new search, 55 formation energies moved by 0.13 eV, and 39 levels by 0.12 (root mean squares; both about 9% of that gap). Those of charged added O, of two holes and of two trapped electrons moved by up to 0.5. At the same structures, 16 r²SCAN levels differed in VASP by 0.04 eV, and 47 formation energies by 0.08 (root mean squares; 3 and 6% of that gap). From each method's conduction edge, 27 two-electron levels of added O, and of N, F or Cl in an O's place, lay on average 0.60 eV higher in r²SCAN than in the RPA with G₀W₀'s edge, and 0.42 higher in HSE06 (20 and 14% of G₀W₀'s gap). DD-PBE0's and HISS's differed from the RPA's by 2 and 4% of it (root mean squares). No energy or level of this defect in an amorphous film was compared with a measurement, so those and their trends with composition are unchecked. We found no sound measured energy of a peroxide of In, Ga or Zn. In crystals, the enthalpies of making Li₂O₂, SrO₂ and BaO₂ from their metals' oxides and O₂ were compared with measured ones, at 298 K and with r²SCAN's harmonic modes. HSE06's were too high by 0.29 eV for each added O (a root mean square; 49% of their size), which misses our bar of 0.2 eV, DD-PBE0's by 49%, HISS's by 41% and r²SCAN's by 27%. HSE06's changes between metals were off by 17% of the measured changes, within our bar of 50%. HSE06's gap of amorphous InGaZnO₄ is 21% under measured ones, and DD-PBE0's and HISS's are 8 to 9% over."], "members": [{"member": "5.84 g/cm³, cooled at 10 K/ps", "note": "Over 27 of 32 sites, with a standard error of about 0.04. Hops were searched at 30 sites, which lets a form settle lower.", "HSE06, relaxed": -1.48}, {"member": "5.53 g/cm³, cooled at 10 K/ps", "note": "Over 14 of 16 sites, with a standard error of about 0.05. Hops were searched at 16 sites, which lets a form settle lower.", "HSE06, relaxed": -1.42}, {"member": "5.24 g/cm³, cooled at 10 K/ps", "note": "Over 12 of 16 sites, with a standard error of about 0.08. Hops were searched at 16 sites, which lets a form settle lower.", "HSE06, relaxed": -1.58}, {"member": "4.75 g/cm³, cooled at 10 K/ps", "note": "Over 14 of 16 sites, with a standard error of about 0.06. Hops were searched at 16 sites, which lets a form settle lower.", "HSE06, relaxed": -1.51}]}, {"quantity": "the mean over sites of the level (0/−2) over the valence edge, in eV", "methods_and_checks": ["Plane-wave PAW DFT in our DFT code, in periodic amorphous cells of about 72 metal atoms that a learned potential quenched and r²SCAN relaxed. r²SCAN found the structures, and the hybrids are single points there. DD-PBE0 has 1/ε∞ of exact exchange, and HISS is a double range-separated hybrid. Each site is an O that was chosen at random, apart from its cell's others. \"HSE06, relaxed\" is no single point, but has each structure converged again in HSE06. At each charge DFT relaxed starting structures about the site. Where a first round of those gave a form of the wanted sort, with an even number of electrons, a learned potential proposed more. The lowest form of that sort was taken, which needn't be the lowest in the cell. Where hops were searched, it then settled, step by step, into any lower minimum that it reaches with its charge kept, either over less than 0.2 eV or, if that minimum is no hop away, by a way no higher than its lowest hop. The film wasn't annealed about it. At −2 the added O is an oxide ion like the rest, and is taken to be the one that is left over when all O are matched to the perfect film's sites by the least movement. At 0 two O are bonded, as a peroxide. The first starts lay within about 3.5 Å of the chosen O, and were followed wherever they relaxed to. The charge −1, which has one hole within 4.2 Å of the added O, was searched from their forms. A single hole counts as trapped if two atoms have at least 0.45 of its spin in r²SCAN, by Hirshfeld's moments. r²SCAN tends to spread a hole, and to distort the film too little about it. It may find none where a hybrid would, and the hybrids' single points may bind one too weakly. That, or a missed form, would make the correlation energy U too low. So a hole was also relaxed in HSE06 directly, with the metals pushed back from one O near the defect, and the spin set there. It began from r²SCAN's lowest minimum, or from the form with no hole, and r²SCAN's starts may include its result. In \"HSE06, relaxed\", levels and comparisons between sites take the lower of the two forms, unless that hole went over 4.2 Å away. Where it's over 0.1 eV the lower, those comparisons leave out the other methods' values that involve this charge, as a film's means always do. They leave out those values in every method where HSE06's hole didn't stay at the defect, and r²SCAN's lies over 0.2 eV above one that spread or went elsewhere. A formation energy has the Fermi level at the same method's conduction edge, counts O from ½O₂ at rest, and has Kumagai and Oba's correction for a charge's images. A level (q/q′) is the Fermi level at which those charges' lowest forms tie. Unless they say otherwise, levels are counted from the same method's conduction edge in the perfect cell, with its atoms at rest, so a positive one is in the band. The valence edge is that cell's highest filled level, and a level under it means that the holes would rather be in the band. Two charges' forms may lie at different places, and what is calculated from both then includes the energy of that move. A site that has no such form, as one that traps nothing, has no value. Two sites that lead to one form count once. The methods share their sites, so they can agree on a difference that is only the sites' scatter. At 30 sites of ten such defects in three compositions, r²SCAN's search was repeated with up to twice the starts and other random shakes. Of their 55 forms, 51 kept their energy within 0.05 eV. The other four differed by 0.3 to 0.5 eV (20 to 35% of r²SCAN's mean gap), two each way, so a search can miss a lower form. In cells four times as large, relaxed again in r²SCAN at the lower cutoff and with no new search, 55 formation energies moved by 0.13 eV, and 39 levels by 0.12 (root mean squares; both about 9% of that gap). Those of charged added O, of two holes and of two trapped electrons moved by up to 0.5. At the same structures, 16 r²SCAN levels differed in VASP by 0.04 eV, and 47 formation energies by 0.08 (root mean squares; 3 and 6% of that gap). From each method's conduction edge, 27 two-electron levels of added O, and of N, F or Cl in an O's place, lay on average 0.60 eV higher in r²SCAN than in the RPA with G₀W₀'s edge, and 0.42 higher in HSE06 (20 and 14% of G₀W₀'s gap). DD-PBE0's and HISS's differed from the RPA's by 2 and 4% of it (root mean squares). No energy or level of this defect in an amorphous film was compared with a measurement, so those and their trends with composition are unchecked. We found no sound measured energy of a peroxide of In, Ga or Zn. In crystals, the enthalpies of making Li₂O₂, SrO₂ and BaO₂ from their metals' oxides and O₂ were compared with measured ones, at 298 K and with r²SCAN's harmonic modes. HSE06's were too high by 0.29 eV for each added O (a root mean square; 49% of their size), which misses our bar of 0.2 eV, DD-PBE0's by 49%, HISS's by 41% and r²SCAN's by 27%. HSE06's changes between metals were off by 17% of the measured changes, within our bar of 50%. HSE06's gap of amorphous InGaZnO₄ is 21% under measured ones, and DD-PBE0's and HISS's are 8 to 9% over."], "members": [{"member": "5.84 g/cm³, cooled at 10 K/ps", "note": "Over 31 of 32 sites, with a standard error of about 0.05. Hops were searched at 30 sites, which lets a form settle lower.", "r²SCAN": 0.48, "HSE06": 1.43, "DD-PBE0": 1.97, "HISS": 1.91, "HSE06, relaxed": 1.45}, {"member": "5.53 g/cm³, cooled at 10 K/ps", "note": "Over 15 of 16 sites, with a standard error of about 0.07. Hops were searched at 16 sites, which lets a form settle lower.", "r²SCAN": 0.35, "HSE06": 1.32, "DD-PBE0": 1.97, "HISS": 1.82, "HSE06, relaxed": 1.37}, {"member": "5.24 g/cm³, cooled at 10 K/ps", "note": "Over 13 of 16 sites, with a standard error of about 0.05. Hops were searched at 16 sites, which lets a form settle lower.", "r²SCAN": 0.44, "HSE06": 1.41, "DD-PBE0": 2.15, "HISS": 1.93, "HSE06, relaxed": 1.44}, {"member": "4.75 g/cm³, cooled at 10 K/ps", "note": "Over 14 of 16 sites, with a standard error of about 0.06. Hops were searched at 16 sites, which lets a form settle lower.", "r²SCAN": 0.45, "HSE06": 1.44, "DD-PBE0": 2.38, "HISS": 1.98, "HSE06, relaxed": 1.46}], "agreement": {"margin": 0.1, "all methods": {"on_each_member's_sign": {"agree": 4, "disagree": 0}, "on_each_pair's_order": {"agree": 0, "disagree": 0, "too_close_to_tell": 6}}, "HSE06 against r²SCAN": {"on_each_member's_sign": {"agree": 4, "disagree": 0}, "on_each_pair's_order": {"agree": 1, "disagree": 0, "too_close_to_tell": 5}, "mean_difference": 0.97, "mean_absolute_difference_as_percent_of_the_mean_size": 225.6, "mean_absolute_difference_in_changes_between_members_as_percent_of_their_mean_size": null}, "DD-PBE0 against r²SCAN": {"on_each_member's_sign": {"agree": 4, "disagree": 0}, "on_each_pair's_order": {"agree": 0, "disagree": 0, "too_close_to_tell": 6}, "mean_difference": 1.69, "mean_absolute_difference_as_percent_of_the_mean_size": 392.4, "mean_absolute_difference_in_changes_between_members_as_percent_of_their_mean_size": null}, "HISS against r²SCAN": {"on_each_member's_sign": {"agree": 4, "disagree": 0}, "on_each_pair's_order": {"agree": 0, "disagree": 0, "too_close_to_tell": 6}, "mean_difference": 1.48, "mean_absolute_difference_as_percent_of_the_mean_size": 344.2, "mean_absolute_difference_in_changes_between_members_as_percent_of_their_mean_size": null}, "HSE06, relaxed against r²SCAN": {"on_each_member's_sign": {"agree": 4, "disagree": 0}, "on_each_pair's_order": {"agree": 0, "disagree": 0, "too_close_to_tell": 6}, "mean_difference": 1.0, "mean_absolute_difference_as_percent_of_the_mean_size": 232.6, "mean_absolute_difference_in_changes_between_members_as_percent_of_their_mean_size": null}}}, {"quantity": "the mean over sites of the level (0/−1) over the valence edge, in eV", "methods_and_checks": ["Plane-wave PAW DFT in our DFT code, in periodic amorphous cells of about 72 metal atoms that a learned potential quenched and r²SCAN relaxed. r²SCAN found the structures, and the hybrids are single points there. DD-PBE0 has 1/ε∞ of exact exchange, and HISS is a double range-separated hybrid. Each site is an O that was chosen at random, apart from its cell's others. \"HSE06, relaxed\" is no single point, but has each structure converged again in HSE06. At each charge DFT relaxed starting structures about the site. Where a first round of those gave a form of the wanted sort, with an even number of electrons, a learned potential proposed more. The lowest form of that sort was taken, which needn't be the lowest in the cell. Where hops were searched, it then settled, step by step, into any lower minimum that it reaches with its charge kept, either over less than 0.2 eV or, if that minimum is no hop away, by a way no higher than its lowest hop. The film wasn't annealed about it. At −2 the added O is an oxide ion like the rest, and is taken to be the one that is left over when all O are matched to the perfect film's sites by the least movement. At 0 two O are bonded, as a peroxide. The first starts lay within about 3.5 Å of the chosen O, and were followed wherever they relaxed to. The charge −1, which has one hole within 4.2 Å of the added O, was searched from their forms. A single hole counts as trapped if two atoms have at least 0.45 of its spin in r²SCAN, by Hirshfeld's moments. r²SCAN tends to spread a hole, and to distort the film too little about it. It may find none where a hybrid would, and the hybrids' single points may bind one too weakly. That, or a missed form, would make the correlation energy U too low. So a hole was also relaxed in HSE06 directly, with the metals pushed back from one O near the defect, and the spin set there. It began from r²SCAN's lowest minimum, or from the form with no hole, and r²SCAN's starts may include its result. In \"HSE06, relaxed\", levels and comparisons between sites take the lower of the two forms, unless that hole went over 4.2 Å away. Where it's over 0.1 eV the lower, those comparisons leave out the other methods' values that involve this charge, as a film's means always do. They leave out those values in every method where HSE06's hole didn't stay at the defect, and r²SCAN's lies over 0.2 eV above one that spread or went elsewhere. A formation energy has the Fermi level at the same method's conduction edge, counts O from ½O₂ at rest, and has Kumagai and Oba's correction for a charge's images. A level (q/q′) is the Fermi level at which those charges' lowest forms tie. Unless they say otherwise, levels are counted from the same method's conduction edge in the perfect cell, with its atoms at rest, so a positive one is in the band. The valence edge is that cell's highest filled level, and a level under it means that the holes would rather be in the band. Two charges' forms may lie at different places, and what is calculated from both then includes the energy of that move. A site that has no such form, as one that traps nothing, has no value. Two sites that lead to one form count once. The methods share their sites, so they can agree on a difference that is only the sites' scatter. At 30 sites of ten such defects in three compositions, r²SCAN's search was repeated with up to twice the starts and other random shakes. Of their 55 forms, 51 kept their energy within 0.05 eV. The other four differed by 0.3 to 0.5 eV (20 to 35% of r²SCAN's mean gap), two each way, so a search can miss a lower form. In cells four times as large, relaxed again in r²SCAN at the lower cutoff and with no new search, 55 formation energies moved by 0.13 eV, and 39 levels by 0.12 (root mean squares; both about 9% of that gap). Those of charged added O, of two holes and of two trapped electrons moved by up to 0.5. At the same structures, 16 r²SCAN levels differed in VASP by 0.04 eV, and 47 formation energies by 0.08 (root mean squares; 3 and 6% of that gap). From each method's conduction edge, 27 two-electron levels of added O, and of N, F or Cl in an O's place, lay on average 0.60 eV higher in r²SCAN than in the RPA with G₀W₀'s edge, and 0.42 higher in HSE06 (20 and 14% of G₀W₀'s gap). DD-PBE0's and HISS's differed from the RPA's by 2 and 4% of it (root mean squares). No energy or level of this defect in an amorphous film was compared with a measurement, so those and their trends with composition are unchecked. We found no sound measured energy of a peroxide of In, Ga or Zn. In crystals, the enthalpies of making Li₂O₂, SrO₂ and BaO₂ from their metals' oxides and O₂ were compared with measured ones, at 298 K and with r²SCAN's harmonic modes. HSE06's were too high by 0.29 eV for each added O (a root mean square; 49% of their size), which misses our bar of 0.2 eV, DD-PBE0's by 49%, HISS's by 41% and r²SCAN's by 27%. HSE06's changes between metals were off by 17% of the measured changes, within our bar of 50%. HSE06's gap of amorphous InGaZnO₄ is 21% under measured ones, and DD-PBE0's and HISS's are 8 to 9% over."], "members": [{"member": "5.84 g/cm³, cooled at 10 K/ps", "note": "Over 31 of 32 sites, with a standard error of about 0.07. Hops were searched at 30 sites, which lets a form settle lower.", "HSE06, relaxed": 1.86}, {"member": "5.53 g/cm³, cooled at 10 K/ps", "note": "Over 16 of 16 sites, with a standard error of about 0.09. Hops were searched at 16 sites, which lets a form settle lower.", "HSE06, relaxed": 1.6}, {"member": "5.24 g/cm³, cooled at 10 K/ps", "note": "Over 16 of 16 sites, with a standard error of about 0.07. Hops were searched at 16 sites, which lets a form settle lower.", "HSE06, relaxed": 1.79}, {"member": "4.75 g/cm³, cooled at 10 K/ps", "note": "Over 14 of 16 sites, with a standard error of about 0.08. Hops were searched at 16 sites, which lets a form settle lower.", "HSE06, relaxed": 1.86}]}, {"quantity": "the mean over sites of the level (−1/−2) over the valence edge, in eV", "methods_and_checks": ["Plane-wave PAW DFT in our DFT code, in periodic amorphous cells of about 72 metal atoms that a learned potential quenched and r²SCAN relaxed. r²SCAN found the structures, and the hybrids are single points there. DD-PBE0 has 1/ε∞ of exact exchange, and HISS is a double range-separated hybrid. Each site is an O that was chosen at random, apart from its cell's others. \"HSE06, relaxed\" is no single point, but has each structure converged again in HSE06. At each charge DFT relaxed starting structures about the site. Where a first round of those gave a form of the wanted sort, with an even number of electrons, a learned potential proposed more. The lowest form of that sort was taken, which needn't be the lowest in the cell. Where hops were searched, it then settled, step by step, into any lower minimum that it reaches with its charge kept, either over less than 0.2 eV or, if that minimum is no hop away, by a way no higher than its lowest hop. The film wasn't annealed about it. At −2 the added O is an oxide ion like the rest, and is taken to be the one that is left over when all O are matched to the perfect film's sites by the least movement. At 0 two O are bonded, as a peroxide. The first starts lay within about 3.5 Å of the chosen O, and were followed wherever they relaxed to. The charge −1, which has one hole within 4.2 Å of the added O, was searched from their forms. A single hole counts as trapped if two atoms have at least 0.45 of its spin in r²SCAN, by Hirshfeld's moments. r²SCAN tends to spread a hole, and to distort the film too little about it. It may find none where a hybrid would, and the hybrids' single points may bind one too weakly. That, or a missed form, would make the correlation energy U too low. So a hole was also relaxed in HSE06 directly, with the metals pushed back from one O near the defect, and the spin set there. It began from r²SCAN's lowest minimum, or from the form with no hole, and r²SCAN's starts may include its result. In \"HSE06, relaxed\", levels and comparisons between sites take the lower of the two forms, unless that hole went over 4.2 Å away. Where it's over 0.1 eV the lower, those comparisons leave out the other methods' values that involve this charge, as a film's means always do. They leave out those values in every method where HSE06's hole didn't stay at the defect, and r²SCAN's lies over 0.2 eV above one that spread or went elsewhere. A formation energy has the Fermi level at the same method's conduction edge, counts O from ½O₂ at rest, and has Kumagai and Oba's correction for a charge's images. A level (q/q′) is the Fermi level at which those charges' lowest forms tie. Unless they say otherwise, levels are counted from the same method's conduction edge in the perfect cell, with its atoms at rest, so a positive one is in the band. The valence edge is that cell's highest filled level, and a level under it means that the holes would rather be in the band. Two charges' forms may lie at different places, and what is calculated from both then includes the energy of that move. A site that has no such form, as one that traps nothing, has no value. Two sites that lead to one form count once. The methods share their sites, so they can agree on a difference that is only the sites' scatter. At 30 sites of ten such defects in three compositions, r²SCAN's search was repeated with up to twice the starts and other random shakes. Of their 55 forms, 51 kept their energy within 0.05 eV. The other four differed by 0.3 to 0.5 eV (20 to 35% of r²SCAN's mean gap), two each way, so a search can miss a lower form. In cells four times as large, relaxed again in r²SCAN at the lower cutoff and with no new search, 55 formation energies moved by 0.13 eV, and 39 levels by 0.12 (root mean squares; both about 9% of that gap). Those of charged added O, of two holes and of two trapped electrons moved by up to 0.5. At the same structures, 16 r²SCAN levels differed in VASP by 0.04 eV, and 47 formation energies by 0.08 (root mean squares; 3 and 6% of that gap). From each method's conduction edge, 27 two-electron levels of added O, and of N, F or Cl in an O's place, lay on average 0.60 eV higher in r²SCAN than in the RPA with G₀W₀'s edge, and 0.42 higher in HSE06 (20 and 14% of G₀W₀'s gap). DD-PBE0's and HISS's differed from the RPA's by 2 and 4% of it (root mean squares). No energy or level of this defect in an amorphous film was compared with a measurement, so those and their trends with composition are unchecked. We found no sound measured energy of a peroxide of In, Ga or Zn. In crystals, the enthalpies of making Li₂O₂, SrO₂ and BaO₂ from their metals' oxides and O₂ were compared with measured ones, at 298 K and with r²SCAN's harmonic modes. HSE06's were too high by 0.29 eV for each added O (a root mean square; 49% of their size), which misses our bar of 0.2 eV, DD-PBE0's by 49%, HISS's by 41% and r²SCAN's by 27%. HSE06's changes between metals were off by 17% of the measured changes, within our bar of 50%. HSE06's gap of amorphous InGaZnO₄ is 21% under measured ones, and DD-PBE0's and HISS's are 8 to 9% over."], "members": [{"member": "5.84 g/cm³, cooled at 10 K/ps", "note": "Over 27 of 32 sites, with a standard error of about 0.04. Hops were searched at 30 sites, which lets a form settle lower.", "HSE06, relaxed": 1.09}, {"member": "5.53 g/cm³, cooled at 10 K/ps", "note": "Over 14 of 16 sites, with a standard error of about 0.07. Hops were searched at 16 sites, which lets a form settle lower.", "HSE06, relaxed": 1.17}, {"member": "5.24 g/cm³, cooled at 10 K/ps", "note": "Over 12 of 16 sites, with a standard error of about 0.08. Hops were searched at 16 sites, which lets a form settle lower.", "HSE06, relaxed": 1.02}, {"member": "4.75 g/cm³, cooled at 10 K/ps", "note": "Over 14 of 16 sites, with a standard error of about 0.06. Hops were searched at 16 sites, which lets a form settle lower.", "HSE06, relaxed": 1.16}]}, {"quantity": "the mean over sites of the correlation energy U, which is the second electron's level less the first's, in eV", "methods_and_checks": ["Plane-wave PAW DFT in our DFT code, in periodic amorphous cells of about 72 metal atoms that a learned potential quenched and r²SCAN relaxed. r²SCAN found the structures, and the hybrids are single points there. DD-PBE0 has 1/ε∞ of exact exchange, and HISS is a double range-separated hybrid. Each site is an O that was chosen at random, apart from its cell's others. \"HSE06, relaxed\" is no single point, but has each structure converged again in HSE06. At each charge DFT relaxed starting structures about the site. Where a first round of those gave a form of the wanted sort, with an even number of electrons, a learned potential proposed more. The lowest form of that sort was taken, which needn't be the lowest in the cell. Where hops were searched, it then settled, step by step, into any lower minimum that it reaches with its charge kept, either over less than 0.2 eV or, if that minimum is no hop away, by a way no higher than its lowest hop. The film wasn't annealed about it. At −2 the added O is an oxide ion like the rest, and is taken to be the one that is left over when all O are matched to the perfect film's sites by the least movement. At 0 two O are bonded, as a peroxide. The first starts lay within about 3.5 Å of the chosen O, and were followed wherever they relaxed to. The charge −1, which has one hole within 4.2 Å of the added O, was searched from their forms. A single hole counts as trapped if two atoms have at least 0.45 of its spin in r²SCAN, by Hirshfeld's moments. r²SCAN tends to spread a hole, and to distort the film too little about it. It may find none where a hybrid would, and the hybrids' single points may bind one too weakly. That, or a missed form, would make the correlation energy U too low. So a hole was also relaxed in HSE06 directly, with the metals pushed back from one O near the defect, and the spin set there. It began from r²SCAN's lowest minimum, or from the form with no hole, and r²SCAN's starts may include its result. In \"HSE06, relaxed\", levels and comparisons between sites take the lower of the two forms, unless that hole went over 4.2 Å away. Where it's over 0.1 eV the lower, those comparisons leave out the other methods' values that involve this charge, as a film's means always do. They leave out those values in every method where HSE06's hole didn't stay at the defect, and r²SCAN's lies over 0.2 eV above one that spread or went elsewhere. A formation energy has the Fermi level at the same method's conduction edge, counts O from ½O₂ at rest, and has Kumagai and Oba's correction for a charge's images. A level (q/q′) is the Fermi level at which those charges' lowest forms tie. Unless they say otherwise, levels are counted from the same method's conduction edge in the perfect cell, with its atoms at rest, so a positive one is in the band. The valence edge is that cell's highest filled level, and a level under it means that the holes would rather be in the band. Two charges' forms may lie at different places, and what is calculated from both then includes the energy of that move. A site that has no such form, as one that traps nothing, has no value. Two sites that lead to one form count once. The methods share their sites, so they can agree on a difference that is only the sites' scatter. At 30 sites of ten such defects in three compositions, r²SCAN's search was repeated with up to twice the starts and other random shakes. Of their 55 forms, 51 kept their energy within 0.05 eV. The other four differed by 0.3 to 0.5 eV (20 to 35% of r²SCAN's mean gap), two each way, so a search can miss a lower form. In cells four times as large, relaxed again in r²SCAN at the lower cutoff and with no new search, 55 formation energies moved by 0.13 eV, and 39 levels by 0.12 (root mean squares; both about 9% of that gap). Those of charged added O, of two holes and of two trapped electrons moved by up to 0.5. At the same structures, 16 r²SCAN levels differed in VASP by 0.04 eV, and 47 formation energies by 0.08 (root mean squares; 3 and 6% of that gap). From each method's conduction edge, 27 two-electron levels of added O, and of N, F or Cl in an O's place, lay on average 0.60 eV higher in r²SCAN than in the RPA with G₀W₀'s edge, and 0.42 higher in HSE06 (20 and 14% of G₀W₀'s gap). DD-PBE0's and HISS's differed from the RPA's by 2 and 4% of it (root mean squares). No energy or level of this defect in an amorphous film was compared with a measurement, so those and their trends with composition are unchecked. We found no sound measured energy of a peroxide of In, Ga or Zn. In crystals, the enthalpies of making Li₂O₂, SrO₂ and BaO₂ from their metals' oxides and O₂ were compared with measured ones, at 298 K and with r²SCAN's harmonic modes. HSE06's were too high by 0.29 eV for each added O (a root mean square; 49% of their size), which misses our bar of 0.2 eV, DD-PBE0's by 49%, HISS's by 41% and r²SCAN's by 27%. HSE06's changes between metals were off by 17% of the measured changes, within our bar of 50%. HSE06's gap of amorphous InGaZnO₄ is 21% under measured ones, and DD-PBE0's and HISS's are 8 to 9% over."], "members": [{"member": "5.84 g/cm³, cooled at 10 K/ps", "note": "Over 30 of 32 sites, with a standard error of about 0.08. Hops were searched at 30 sites, which lets a form settle lower.", "HSE06, relaxed": -0.81}, {"member": "5.53 g/cm³, cooled at 10 K/ps", "note": "Over 15 of 16 sites, with a standard error of about 0.09. Hops were searched at 16 sites, which lets a form settle lower.", "HSE06, relaxed": -0.45}, {"member": "5.24 g/cm³, cooled at 10 K/ps", "note": "Over 13 of 16 sites, with a standard error of about 0.10. Hops were searched at 16 sites, which lets a form settle lower.", "HSE06, relaxed": -0.91}, {"member": "4.75 g/cm³, cooled at 10 K/ps", "note": "Over 13 of 16 sites, with a standard error of about 0.08. Hops were searched at 16 sites, which lets a form settle lower.", "HSE06, relaxed": -0.69}]}, {"quantity": "the mean over sites of the formation energy at charge 0, in eV", "methods_and_checks": ["Plane-wave PAW DFT in our DFT code, in periodic amorphous cells of about 72 metal atoms that a learned potential quenched and r²SCAN relaxed. r²SCAN found the structures, and the hybrids are single points there. DD-PBE0 has 1/ε∞ of exact exchange, and HISS is a double range-separated hybrid. Each site is an O that was chosen at random, apart from its cell's others. \"HSE06, relaxed\" is no single point, but has each structure converged again in HSE06. At each charge DFT relaxed starting structures about the site. Where a first round of those gave a form of the wanted sort, with an even number of electrons, a learned potential proposed more. The lowest form of that sort was taken, which needn't be the lowest in the cell. Where hops were searched, it then settled, step by step, into any lower minimum that it reaches with its charge kept, either over less than 0.2 eV or, if that minimum is no hop away, by a way no higher than its lowest hop. The film wasn't annealed about it. At −2 the added O is an oxide ion like the rest, and is taken to be the one that is left over when all O are matched to the perfect film's sites by the least movement. At 0 two O are bonded, as a peroxide. The first starts lay within about 3.5 Å of the chosen O, and were followed wherever they relaxed to. The charge −1, which has one hole within 4.2 Å of the added O, was searched from their forms. A single hole counts as trapped if two atoms have at least 0.45 of its spin in r²SCAN, by Hirshfeld's moments. r²SCAN tends to spread a hole, and to distort the film too little about it. It may find none where a hybrid would, and the hybrids' single points may bind one too weakly. That, or a missed form, would make the correlation energy U too low. So a hole was also relaxed in HSE06 directly, with the metals pushed back from one O near the defect, and the spin set there. It began from r²SCAN's lowest minimum, or from the form with no hole, and r²SCAN's starts may include its result. In \"HSE06, relaxed\", levels and comparisons between sites take the lower of the two forms, unless that hole went over 4.2 Å away. Where it's over 0.1 eV the lower, those comparisons leave out the other methods' values that involve this charge, as a film's means always do. They leave out those values in every method where HSE06's hole didn't stay at the defect, and r²SCAN's lies over 0.2 eV above one that spread or went elsewhere. A formation energy has the Fermi level at the same method's conduction edge, counts O from ½O₂ at rest, and has Kumagai and Oba's correction for a charge's images. A level (q/q′) is the Fermi level at which those charges' lowest forms tie. Unless they say otherwise, levels are counted from the same method's conduction edge in the perfect cell, with its atoms at rest, so a positive one is in the band. The valence edge is that cell's highest filled level, and a level under it means that the holes would rather be in the band. Two charges' forms may lie at different places, and what is calculated from both then includes the energy of that move. A site that has no such form, as one that traps nothing, has no value. Two sites that lead to one form count once. The methods share their sites, so they can agree on a difference that is only the sites' scatter. At 30 sites of ten such defects in three compositions, r²SCAN's search was repeated with up to twice the starts and other random shakes. Of their 55 forms, 51 kept their energy within 0.05 eV. The other four differed by 0.3 to 0.5 eV (20 to 35% of r²SCAN's mean gap), two each way, so a search can miss a lower form. In cells four times as large, relaxed again in r²SCAN at the lower cutoff and with no new search, 55 formation energies moved by 0.13 eV, and 39 levels by 0.12 (root mean squares; both about 9% of that gap). Those of charged added O, of two holes and of two trapped electrons moved by up to 0.5. At the same structures, 16 r²SCAN levels differed in VASP by 0.04 eV, and 47 formation energies by 0.08 (root mean squares; 3 and 6% of that gap). From each method's conduction edge, 27 two-electron levels of added O, and of N, F or Cl in an O's place, lay on average 0.60 eV higher in r²SCAN than in the RPA with G₀W₀'s edge, and 0.42 higher in HSE06 (20 and 14% of G₀W₀'s gap). DD-PBE0's and HISS's differed from the RPA's by 2 and 4% of it (root mean squares). No energy or level of this defect in an amorphous film was compared with a measurement, so those and their trends with composition are unchecked. We found no sound measured energy of a peroxide of In, Ga or Zn. In crystals, the enthalpies of making Li₂O₂, SrO₂ and BaO₂ from their metals' oxides and O₂ were compared with measured ones, at 298 K and with r²SCAN's harmonic modes. HSE06's were too high by 0.29 eV for each added O (a root mean square; 49% of their size), which misses our bar of 0.2 eV, DD-PBE0's by 49%, HISS's by 41% and r²SCAN's by 27%. HSE06's changes between metals were off by 17% of the measured changes, within our bar of 50%. HSE06's gap of amorphous InGaZnO₄ is 21% under measured ones, and DD-PBE0's and HISS's are 8 to 9% over."], "members": [{"member": "5.84 g/cm³, cooled at 10 K/ps", "note": "Over 32 of 32 sites, with a standard error of about 0.04. Hops were searched at 30 sites, which lets a form settle lower.", "r²SCAN": 0.79, "HSE06": 0.97, "DD-PBE0": 0.96, "HISS": 0.89, "HSE06, relaxed": 0.96}, {"member": "5.53 g/cm³, cooled at 10 K/ps", "note": "Over 16 of 16 sites, with a standard error of about 0.06. Hops were searched at 16 sites, which lets a form settle lower.", "r²SCAN": 0.76, "HSE06": 0.93, "DD-PBE0": 0.92, "HISS": 0.85, "HSE06, relaxed": 0.92}, {"member": "5.24 g/cm³, cooled at 10 K/ps", "note": "Over 16 of 16 sites, with a standard error of about 0.05. Hops were searched at 16 sites, which lets a form settle lower.", "r²SCAN": 0.76, "HSE06": 0.93, "DD-PBE0": 0.92, "HISS": 0.87, "HSE06, relaxed": 0.92}, {"member": "4.75 g/cm³, cooled at 10 K/ps", "note": "Over 15 of 16 sites, with a standard error of about 0.05. Hops were searched at 16 sites, which lets a form settle lower.", "r²SCAN": 0.72, "HSE06": 0.86, "DD-PBE0": 0.83, "HISS": 0.78, "HSE06, relaxed": 0.85}], "agreement": {"margin": 0.09, "all methods": {"on_each_member's_sign": {"agree": 4, "disagree": 0}, "on_each_pair's_order": {"agree": 0, "disagree": 0, "too_close_to_tell": 6}}, "HSE06 against r²SCAN": {"on_each_member's_sign": {"agree": 4, "disagree": 0}, "on_each_pair's_order": {"agree": 0, "disagree": 0, "too_close_to_tell": 6}, "mean_difference": 0.165, "mean_absolute_difference_as_percent_of_the_mean_size": 21.8, "mean_absolute_difference_in_changes_between_members_as_percent_of_their_mean_size": null}, "DD-PBE0 against r²SCAN": {"on_each_member's_sign": {"agree": 4, "disagree": 0}, "on_each_pair's_order": {"agree": 0, "disagree": 0, "too_close_to_tell": 6}, "mean_difference": 0.15, "mean_absolute_difference_as_percent_of_the_mean_size": 19.8, "mean_absolute_difference_in_changes_between_members_as_percent_of_their_mean_size": null}, "HISS against r²SCAN": {"on_each_member's_sign": {"agree": 4, "disagree": 0}, "on_each_pair's_order": {"agree": 0, "disagree": 0, "too_close_to_tell": 6}, "mean_difference": 0.09, "mean_absolute_difference_as_percent_of_the_mean_size": 11.9, "mean_absolute_difference_in_changes_between_members_as_percent_of_their_mean_size": null}, "HSE06, relaxed against r²SCAN": {"on_each_member's_sign": {"agree": 4, "disagree": 0}, "on_each_pair's_order": {"agree": 0, "disagree": 0, "too_close_to_tell": 6}, "mean_difference": 0.155, "mean_absolute_difference_as_percent_of_the_mean_size": 20.5, "mean_absolute_difference_in_changes_between_members_as_percent_of_their_mean_size": null}}}, {"quantity": "the mean over sites of the formation energy at charge −1, in eV", "methods_and_checks": ["Plane-wave PAW DFT in our DFT code, in periodic amorphous cells of about 72 metal atoms that a learned potential quenched and r²SCAN relaxed. r²SCAN found the structures, and the hybrids are single points there. DD-PBE0 has 1/ε∞ of exact exchange, and HISS is a double range-separated hybrid. Each site is an O that was chosen at random, apart from its cell's others. \"HSE06, relaxed\" is no single point, but has each structure converged again in HSE06. At each charge DFT relaxed starting structures about the site. Where a first round of those gave a form of the wanted sort, with an even number of electrons, a learned potential proposed more. The lowest form of that sort was taken, which needn't be the lowest in the cell. Where hops were searched, it then settled, step by step, into any lower minimum that it reaches with its charge kept, either over less than 0.2 eV or, if that minimum is no hop away, by a way no higher than its lowest hop. The film wasn't annealed about it. At −2 the added O is an oxide ion like the rest, and is taken to be the one that is left over when all O are matched to the perfect film's sites by the least movement. At 0 two O are bonded, as a peroxide. The first starts lay within about 3.5 Å of the chosen O, and were followed wherever they relaxed to. The charge −1, which has one hole within 4.2 Å of the added O, was searched from their forms. A single hole counts as trapped if two atoms have at least 0.45 of its spin in r²SCAN, by Hirshfeld's moments. r²SCAN tends to spread a hole, and to distort the film too little about it. It may find none where a hybrid would, and the hybrids' single points may bind one too weakly. That, or a missed form, would make the correlation energy U too low. So a hole was also relaxed in HSE06 directly, with the metals pushed back from one O near the defect, and the spin set there. It began from r²SCAN's lowest minimum, or from the form with no hole, and r²SCAN's starts may include its result. In \"HSE06, relaxed\", levels and comparisons between sites take the lower of the two forms, unless that hole went over 4.2 Å away. Where it's over 0.1 eV the lower, those comparisons leave out the other methods' values that involve this charge, as a film's means always do. They leave out those values in every method where HSE06's hole didn't stay at the defect, and r²SCAN's lies over 0.2 eV above one that spread or went elsewhere. A formation energy has the Fermi level at the same method's conduction edge, counts O from ½O₂ at rest, and has Kumagai and Oba's correction for a charge's images. A level (q/q′) is the Fermi level at which those charges' lowest forms tie. Unless they say otherwise, levels are counted from the same method's conduction edge in the perfect cell, with its atoms at rest, so a positive one is in the band. The valence edge is that cell's highest filled level, and a level under it means that the holes would rather be in the band. Two charges' forms may lie at different places, and what is calculated from both then includes the energy of that move. A site that has no such form, as one that traps nothing, has no value. Two sites that lead to one form count once. The methods share their sites, so they can agree on a difference that is only the sites' scatter. At 30 sites of ten such defects in three compositions, r²SCAN's search was repeated with up to twice the starts and other random shakes. Of their 55 forms, 51 kept their energy within 0.05 eV. The other four differed by 0.3 to 0.5 eV (20 to 35% of r²SCAN's mean gap), two each way, so a search can miss a lower form. In cells four times as large, relaxed again in r²SCAN at the lower cutoff and with no new search, 55 formation energies moved by 0.13 eV, and 39 levels by 0.12 (root mean squares; both about 9% of that gap). Those of charged added O, of two holes and of two trapped electrons moved by up to 0.5. At the same structures, 16 r²SCAN levels differed in VASP by 0.04 eV, and 47 formation energies by 0.08 (root mean squares; 3 and 6% of that gap). From each method's conduction edge, 27 two-electron levels of added O, and of N, F or Cl in an O's place, lay on average 0.60 eV higher in r²SCAN than in the RPA with G₀W₀'s edge, and 0.42 higher in HSE06 (20 and 14% of G₀W₀'s gap). DD-PBE0's and HISS's differed from the RPA's by 2 and 4% of it (root mean squares). No energy or level of this defect in an amorphous film was compared with a measurement, so those and their trends with composition are unchecked. We found no sound measured energy of a peroxide of In, Ga or Zn. In crystals, the enthalpies of making Li₂O₂, SrO₂ and BaO₂ from their metals' oxides and O₂ were compared with measured ones, at 298 K and with r²SCAN's harmonic modes. HSE06's were too high by 0.29 eV for each added O (a root mean square; 49% of their size), which misses our bar of 0.2 eV, DD-PBE0's by 49%, HISS's by 41% and r²SCAN's by 27%. HSE06's changes between metals were off by 17% of the measured changes, within our bar of 50%. HSE06's gap of amorphous InGaZnO₄ is 21% under measured ones, and DD-PBE0's and HISS's are 8 to 9% over."], "members": [{"member": "5.84 g/cm³, cooled at 10 K/ps", "note": "Over 28 of 32 sites, with a standard error of about 0.05. Hops were searched at 30 sites, which lets a form settle lower.", "HSE06, relaxed": 0.28}, {"member": "5.53 g/cm³, cooled at 10 K/ps", "note": "Over 15 of 16 sites, with a standard error of about 0.08. Hops were searched at 16 sites, which lets a form settle lower.", "HSE06, relaxed": -0.07}, {"member": "5.24 g/cm³, cooled at 10 K/ps", "note": "Over 15 of 16 sites, with a standard error of about 0.09. Hops were searched at 16 sites, which lets a form settle lower.", "HSE06, relaxed": 0.11}, {"member": "4.75 g/cm³, cooled at 10 K/ps", "note": "Over 15 of 16 sites, with a standard error of about 0.06. Hops were searched at 16 sites, which lets a form settle lower.", "HSE06, relaxed": 0.04}]}, {"quantity": "the mean over sites of the formation energy at charge −2, in eV", "methods_and_checks": ["Plane-wave PAW DFT in our DFT code, in periodic amorphous cells of about 72 metal atoms that a learned potential quenched and r²SCAN relaxed. r²SCAN found the structures, and the hybrids are single points there. DD-PBE0 has 1/ε∞ of exact exchange, and HISS is a double range-separated hybrid. Each site is an O that was chosen at random, apart from its cell's others. \"HSE06, relaxed\" is no single point, but has each structure converged again in HSE06. At each charge DFT relaxed starting structures about the site. Where a first round of those gave a form of the wanted sort, with an even number of electrons, a learned potential proposed more. The lowest form of that sort was taken, which needn't be the lowest in the cell. Where hops were searched, it then settled, step by step, into any lower minimum that it reaches with its charge kept, either over less than 0.2 eV or, if that minimum is no hop away, by a way no higher than its lowest hop. The film wasn't annealed about it. At −2 the added O is an oxide ion like the rest, and is taken to be the one that is left over when all O are matched to the perfect film's sites by the least movement. At 0 two O are bonded, as a peroxide. The first starts lay within about 3.5 Å of the chosen O, and were followed wherever they relaxed to. The charge −1, which has one hole within 4.2 Å of the added O, was searched from their forms. A single hole counts as trapped if two atoms have at least 0.45 of its spin in r²SCAN, by Hirshfeld's moments. r²SCAN tends to spread a hole, and to distort the film too little about it. It may find none where a hybrid would, and the hybrids' single points may bind one too weakly. That, or a missed form, would make the correlation energy U too low. So a hole was also relaxed in HSE06 directly, with the metals pushed back from one O near the defect, and the spin set there. It began from r²SCAN's lowest minimum, or from the form with no hole, and r²SCAN's starts may include its result. In \"HSE06, relaxed\", levels and comparisons between sites take the lower of the two forms, unless that hole went over 4.2 Å away. Where it's over 0.1 eV the lower, those comparisons leave out the other methods' values that involve this charge, as a film's means always do. They leave out those values in every method where HSE06's hole didn't stay at the defect, and r²SCAN's lies over 0.2 eV above one that spread or went elsewhere. A formation energy has the Fermi level at the same method's conduction edge, counts O from ½O₂ at rest, and has Kumagai and Oba's correction for a charge's images. A level (q/q′) is the Fermi level at which those charges' lowest forms tie. Unless they say otherwise, levels are counted from the same method's conduction edge in the perfect cell, with its atoms at rest, so a positive one is in the band. The valence edge is that cell's highest filled level, and a level under it means that the holes would rather be in the band. Two charges' forms may lie at different places, and what is calculated from both then includes the energy of that move. A site that has no such form, as one that traps nothing, has no value. Two sites that lead to one form count once. The methods share their sites, so they can agree on a difference that is only the sites' scatter. At 30 sites of ten such defects in three compositions, r²SCAN's search was repeated with up to twice the starts and other random shakes. Of their 55 forms, 51 kept their energy within 0.05 eV. The other four differed by 0.3 to 0.5 eV (20 to 35% of r²SCAN's mean gap), two each way, so a search can miss a lower form. In cells four times as large, relaxed again in r²SCAN at the lower cutoff and with no new search, 55 formation energies moved by 0.13 eV, and 39 levels by 0.12 (root mean squares; both about 9% of that gap). Those of charged added O, of two holes and of two trapped electrons moved by up to 0.5. At the same structures, 16 r²SCAN levels differed in VASP by 0.04 eV, and 47 formation energies by 0.08 (root mean squares; 3 and 6% of that gap). From each method's conduction edge, 27 two-electron levels of added O, and of N, F or Cl in an O's place, lay on average 0.60 eV higher in r²SCAN than in the RPA with G₀W₀'s edge, and 0.42 higher in HSE06 (20 and 14% of G₀W₀'s gap). DD-PBE0's and HISS's differed from the RPA's by 2 and 4% of it (root mean squares). No energy or level of this defect in an amorphous film was compared with a measurement, so those and their trends with composition are unchecked. We found no sound measured energy of a peroxide of In, Ga or Zn. In crystals, the enthalpies of making Li₂O₂, SrO₂ and BaO₂ from their metals' oxides and O₂ were compared with measured ones, at 298 K and with r²SCAN's harmonic modes. HSE06's were too high by 0.29 eV for each added O (a root mean square; 49% of their size), which misses our bar of 0.2 eV, DD-PBE0's by 49%, HISS's by 41% and r²SCAN's by 27%. HSE06's changes between metals were off by 17% of the measured changes, within our bar of 50%. HSE06's gap of amorphous InGaZnO₄ is 21% under measured ones, and DD-PBE0's and HISS's are 8 to 9% over."], "members": [{"member": "5.84 g/cm³, cooled at 10 K/ps", "note": "Over 27 of 32 sites, with a standard error of about 0.07. Hops were searched at 30 sites, which lets a form settle lower.", "r²SCAN": -0.97, "HSE06": -1.13, "DD-PBE0": -1.95, "HISS": -2.05, "HSE06, relaxed": -1.19}, {"member": "5.53 g/cm³, cooled at 10 K/ps", "note": "Over 14 of 16 sites, with a standard error of about 0.10. Hops were searched at 16 sites, which lets a form settle lower.", "r²SCAN": -1.25, "HSE06": -1.42, "DD-PBE0": -2.36, "HISS": -2.3, "HSE06, relaxed": -1.49}, {"member": "5.24 g/cm³, cooled at 10 K/ps", "note": "Over 12 of 16 sites, with a standard error of about 0.13. Hops were searched at 16 sites, which lets a form settle lower.", "r²SCAN": -1.1, "HSE06": -1.26, "DD-PBE0": -2.3, "HISS": -2.04, "HSE06, relaxed": -1.35}, {"member": "4.75 g/cm³, cooled at 10 K/ps", "note": "Over 15 of 16 sites, with a standard error of about 0.09. Hops were searched at 16 sites, which lets a form settle lower.", "r²SCAN": -1.28, "HSE06": -1.42, "DD-PBE0": -2.64, "HISS": -2.13, "HSE06, relaxed": -1.49}], "agreement": {"margin": 0.19, "all methods": {"on_each_member's_sign": {"agree": 4, "disagree": 0}, "on_each_pair's_order": {"agree": 1, "disagree": 0, "too_close_to_tell": 5}}, "HSE06 against r²SCAN": {"on_each_member's_sign": {"agree": 4, "disagree": 0}, "on_each_pair's_order": {"agree": 2, "disagree": 0, "too_close_to_tell": 4}, "mean_difference": -0.157, "mean_absolute_difference_as_percent_of_the_mean_size": 13.7, "mean_absolute_difference_in_changes_between_members_as_percent_of_their_mean_size": null}, "DD-PBE0 against r²SCAN": {"on_each_member's_sign": {"agree": 4, "disagree": 0}, "on_each_pair's_order": {"agree": 2, "disagree": 0, "too_close_to_tell": 4}, "mean_difference": -1.16, "mean_absolute_difference_as_percent_of_the_mean_size": 101.1, "mean_absolute_difference_in_changes_between_members_as_percent_of_their_mean_size": null}, "HISS against r²SCAN": {"on_each_member's_sign": {"agree": 4, "disagree": 0}, "on_each_pair's_order": {"agree": 1, "disagree": 0, "too_close_to_tell": 5}, "mean_difference": -0.98, "mean_absolute_difference_as_percent_of_the_mean_size": 85.2, "mean_absolute_difference_in_changes_between_members_as_percent_of_their_mean_size": null}, "HSE06, relaxed against r²SCAN": {"on_each_member's_sign": {"agree": 4, "disagree": 0}, "on_each_pair's_order": {"agree": 2, "disagree": 0, "too_close_to_tell": 4}, "mean_difference": -0.23, "mean_absolute_difference_as_percent_of_the_mean_size": 20.0, "mean_absolute_difference_in_changes_between_members_as_percent_of_their_mean_size": null}}}]}